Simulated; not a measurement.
{"formula": "C8H6N2O3", "space_group": "P2_1/c", "property": "band gap", "method": {"name": "HSE06, without phonons or spin–orbit coupling, but for the values that name the coupling", "program": "dft", "known_error": ""}, "notes": ["HSE06's band edges were sought on its k-mesh, at points where the ground state's bands lie at or near their edges, and where its own levels pointed to a narrower gap. So a place that symmetry doesn't fix is usually taken from those bands, and is only rough.", "Coordinates of k are in the reciprocal axes of the conventional cell."], "values": {"band_gap_eV": 2.81, "gap_type": "indirect", "valence_top_at": "zone-boundary point k = (0.5, 0.5, 0)", "conduction_bottom_at": "near k = (0, 0.33, 0)", "least_direct_gap_eV": 2.85, "least_direct_gap_at": "near k = (0.17, 0.4, 0)", "band_gap_with_spin_orbit_eV": 2.81}, "structure": {"cell": {"a": 7.073, "b": 7.105, "c": 13.698, "beta": 92.87}, "sites": [["C", "4e", 0.115, 0.2123, 0.4328], ["C", "4e", 0.1609, 0.0951, 0.8999], ["C", "4e", 0.2436, 0.1231, 0.0623], ["C", "4e", 0.2402, 0.5056, 0.4843], ["C", "4e", 0.3135, 0.0743, 0.1545], ["C", "4e", 0.3072, 0.6881, 0.4983], ["C", "4e", 0.3809, 0.6085, 0.6686], ["C", "4e", 0.3776, 0.7376, 0.5918], ["H", "4e", 0.0752, 0.6466, 0.2254], ["H", "4e", 0.1049, 0.106, 0.5729], ["H", "4e", 0.3111, 0.1717, 0.2153], ["H", "4e", 0.3032, 0.7114, 0.9386], ["H", "4e", 0.3937, 0.4986, 0.063], ["H", "4e", 0.4333, 0.6526, 0.7405], ["O", "4e", 0.0346, 0.0865, 0.3842], ["O", "4e", 0.1365, 0.633, 0.2918], ["O", "4e", 0.4481, 0.5857, 0.1113], ["N", "4e", 0.1097, 0.0502, 0.8114], ["N", "4e", 0.1707, 0.2013, 0.5295]], "relaxed_in": "r²SCAN+rVV10", "starting_structure": "a measured one from the Crystallography Open Database"}, "ground_state": {"method": "r²SCAN+rVV10", "program": "dft", "energy_above_hull_meV_per_atom": 302, "band_gap_eV": 2.01, "magnetic_order": "none"}, "notes_on_the_results": {"notes": ["Spin–orbit coupling doesn't change the gap in r²SCAN on this structure, and so is taken not to change HSE06's.", "The remaining notes are on the crystal's structure and ground state.", "Its volume ends 7% smaller than in the measured structure from which it began. The calculation leaves out thermal and zero-point expansion."]}, "run_times": {"this_property": ["HSE06 single point with band energies (76 atoms, 18 k-points, bands at 7 k-points): 85 s on 32 vCPUs (Intel Xeon).", "r²SCAN single point, 2 runs (76 atoms): 16 s (18 k-points) and 30 s (64 k-points) on 16 vCPUs (Intel Xeon).", "r²SCAN single point with band energies, 2 runs (76 atoms, 18 k-points): 51 s (bands at 67 k-points) and 58 s (bands at 49 k-points) on 16 vCPUs (Intel Xeon).", "r²SCAN+SOC single point with band energies (76 atoms, 18 k-points, with a search for the band edges over many further k-points): 38 s on 16 vCPUs (Intel Xeon).", "Together these used 97 vCPU-minutes.", "Of these, the runs added for a study of the band edges with spin–orbit coupling (methods run: r²SCAN, r²SCAN+SOC) used 51 vCPU-minutes.", "A calculation may also rest on runs that weren't added for it."]}}